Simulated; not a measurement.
{"formula": "RhAsP", "space_group": "P2_1/c", "property": "phonon spectrum", "method": {"name": "harmonic phonons by finite displacements in r²SCAN", "program": "The DFT code for the forces and phonopy 4.13 for the interpolation, with our own scripts for the force constants and sums", "known_error": "In our tests of r²SCAN on insulators without moments, the highest optical frequency at Γ, without any longitudinal shift, was typically 1.3% from the measured one (91 crystals) and the entropy at 298 K 1.2% (62), with nine in ten within about 6 and 4%, but one soft polar mode was 30% too low."}, "notes": ["The force constants are from frozen waves at 8 distinct wavevectors, on a superlattice that is at least 11 Å across.", "The LO–TO splitting is from Born charges and ε∞ found by perturbation theory with r²SCAN.", "The sums over the modes are given whether or not the crystal survives to each temperature, and leave out anharmonicity and thermal expansion.", "An instability between the calculated wavevectors could be missed, as could a weak one to a uniform strain.", "The Debye temperature is that of a Debye spectrum with the same mean frequency, and can lie far from the usual one, which rests on the sound waves.", "The dispersion's lines are in the reciprocal axes of the conventional cell, and run from Γ up to the wave that doubles the primitive cell. A point with * is interpolated, which is least sure for the lowest branches, and can make a real mode imaginary. At ζ = 0 the longitudinal modes have their shift for that direction.", "Wavevectors q are in the reciprocal axes of the conventional cell."], "values": {"has_imaginary_modes": false, "highest_frequency_cm-1": 457, "optical_frequencies_at_gamma_cm-1": [125, 125, 152, 154, 155, 161, 200, 201, 206, 216, 219, 220, 225, 228, 229, 235, 242, 244, 247, 258, 268, 301, 303, 315, 326, 365, 375, 377, 396, 409, 418, 418, 457], "frequencies_at_zone_boundary_cm-1": {"q = (1/2, 0, 0)": [75, 93, 103, 104, 161, 171, 176, 178, 178, 183, 189, 193, 195, 199, 211, 214, 224, 227, 232, 248, 251, 261, 270, 272, 300, 308, 312, 348, 368, 380, 384, 391, 408, 420, 426, 456], "q = (0, 0, 1/2)": [89, 89, 101, 101, 165, 165, 175, 175, 181, 181, 184, 184, 199, 199, 212, 212, 229, 229, 248, 248, 253, 253, 271, 271, 299, 299, 334, 334, 372, 372, 384, 384, 416, 416, 441, 441], "q = (0, 1/2, 0)": [93, 93, 109, 109, 154, 154, 167, 167, 174, 174, 188, 188, 203, 203, 220, 220, 230, 230, 242, 242, 244, 244, 268, 268, 294, 294, 327, 327, 373, 373, 387, 387, 417, 417, 445, 445], "q = (1/2, 0, 1/2)": [119, 119, 129, 129, 144, 144, 176, 176, 183, 183, 192, 192, 200, 200, 217, 217, 225, 225, 235, 235, 251, 251, 263, 263, 305, 305, 311, 311, 375, 375, 391, 391, 415, 415, 444, 444], "q = (1/2, 1/2, 1/2)": [124, 124, 136, 136, 164, 164, 168, 168, 178, 178, 194, 194, 208, 208, 209, 209, 224, 224, 241, 241, 242, 242, 262, 262, 305, 305, 310, 310, 376, 376, 397, 397, 422, 422, 443, 443], "q = (1/2, 1/2, 0)": [129, 129, 140, 140, 154, 154, 156, 156, 176, 176, 189, 189, 205, 205, 212, 212, 223, 223, 236, 236, 252, 252, 277, 277, 300, 300, 329, 329, 376, 376, 389, 389, 419, 419, 442, 442], "q = (0, 1/2, 1/2)": [130, 130, 136, 136, 150, 150, 157, 157, 179, 179, 187, 187, 204, 204, 214, 214, 224, 224, 238, 238, 251, 251, 276, 276, 305, 305, 322, 322, 378, 378, 387, 387, 422, 422, 439, 439]}, "dispersion_cm-1": {"(ζ, 0, 0)": {"ζ = 0": [0, 0, 0, 125, 125, 152, 154, 155, 161, 200, 201, 206, 216, 219, 221, 225, 229, 229, 235, 242, 247, 258, 259, 268, 301, 303, 315, 343, 365, 377, 378, 396, 409, 418, 426, 457], "ζ = 1/4*": [46, 54, 96, 121, 126, 157, 159, 164, 168, 194, 198, 202, 208, 215, 221, 223, 226, 226, 234, 245, 245, 256, 268, 269, 300, 308, 312, 345, 367, 379, 380, 394, 408, 419, 426, 457], "ζ = 1/2": [75, 93, 103, 104, 161, 171, 176, 178, 178, 183, 189, 193, 195, 199, 211, 214, 224, 227, 232, 248, 251, 261, 270, 272, 300, 308, 312, 348, 368, 380, 384, 391, 408, 420, 426, 456]}, "(0, ζ, 0)": {"ζ = 0": [0, 0, 0, 125, 125, 152, 154, 155, 165, 200, 201, 205, 216, 219, 220, 225, 228, 229, 235, 242, 244, 258, 259, 268, 301, 303, 316, 326, 365, 375, 383, 396, 409, 418, 423, 457], "ζ = 1/4*": [47, 60, 95, 133, 137, 137, 152, 161, 163, 193, 195, 203, 212, 214, 219, 222, 230, 234, 235, 239, 245, 249, 266, 268, 297, 298, 322, 327, 368, 375, 384, 393, 412, 418, 430, 455], "ζ = 1/2": [93, 93, 109, 109, 154, 154, 167, 167, 174, 174, 188, 188, 203, 203, 220, 220, 230, 230, 242, 242, 244, 244, 268, 268, 294, 294, 327, 327, 373, 373, 387, 387, 417, 417, 445, 445]}, "(0, 0, ζ)": {"ζ = 0": [0, 0, 0, 125, 125, 152, 154, 155, 161, 200, 201, 205, 216, 219, 222, 225, 229, 235, 236, 242, 247, 251, 258, 268, 301, 303, 315, 352, 365, 377, 377, 396, 409, 418, 422, 457], "ζ = 1/4*": [48, 55, 98, 118, 128, 157, 159, 163, 168, 192, 196, 199, 209, 214, 219, 221, 228, 228, 243, 247, 248, 253, 265, 268, 300, 301, 322, 348, 368, 375, 378, 392, 410, 419, 428, 453], "ζ = 1/2": [89, 89, 101, 101, 165, 165, 175, 175, 181, 181, 184, 184, 199, 199, 212, 212, 229, 229, 248, 248, 253, 253, 271, 271, 299, 299, 334, 334, 372, 372, 384, 384, 416, 416, 441, 441]}}, "density_of_states": {"bin_width_cm-1": 25, "percent_of_modes": [0, 0, 1, 2, 4, 7, 9, 11, 13, 12, 8, 3, 7, 2, 3, 8, 6, 4, 1]}, "mean_frequency_cm-1": 253, "mean_frequency_by_element_cm-1": {"Rh": 210, "As": 204, "P": 346}, "debye_temperature_of_the_mean_frequency_K": 486, "widest_gap_cm-1": 16, "branch_groups": [{"branches": 24, "range_cm-1": [0, 278], "kinetic_energy_percent": {"As": 47, "Rh": 46}}, {"branches": 8, "range_cm-1": [294, 397], "kinetic_energy_percent": {"P": 82}}, {"branches": 4, "range_cm-1": [407, 457], "kinetic_energy_percent": {"P": 91}}], "zero_point_energy_meV_per_atom": 47.1, "vibrational_free_energy_meV_per_atom": {"50 K": 47, "100 K": 46, "200 K": 35, "298 K": 14, "600 K": -87, "1000 K": -281}, "vibrational_entropy_J_per_K_mol_atoms": {"50 K": 1.0, "100 K": 5.3, "200 K": 15.5, "298 K": 23.7, "600 K": 39.9, "1000 K": 52.4}, "isochoric_heat_capacity_J_per_K_mol_atoms": {"50 K": 2.8, "100 K": 10.4, "200 K": 18.8, "298 K": 21.8, "600 K": 24.1, "1000 K": 24.6}, "isochoric_specific_heat_at_298_K_J_per_g_K": 0.313, "mean_on_site_force_constant_N_per_m": {"Rh": 297, "As": 202, "P": 233}, "rms_displacement_along_one_axis_at_298_K_Å": {"Rh": 0.052, "As": 0.06, "P": 0.061}, "rms_displacement_along_one_axis_at_0_K_Å": {"Rh": 0.03, "As": 0.035, "P": 0.042}, "rms_displacement_by_axis_at_298_K_Å": {"Rh": {"a": 0.053, "b": 0.051, "c": 0.052}, "As": {"a": 0.06, "b": 0.058, "c": 0.061}, "P": {"a": 0.061, "b": 0.059, "c": 0.06}}}, "structure": {"cell": {"a": 5.943, "b": 5.95, "c": 5.999, "beta": 112.81}, "sites": [["Rh", "4e", 0.2179, 0.0088, 0.208], ["As", "4e", 0.3407, 0.6222, 0.1376], ["P", "4e", 0.1587, 0.1281, 0.8199]], "relaxed_in": "r²SCAN", "starting_structure": "a calculated one, made by putting other elements into a structure from the Materials Project or the Crystallography Open Database and relaxing it with the learned potential PET-OMat"}, "ground_state": {"method": "r²SCAN", "program": "dft", "energy_above_hull_meV_per_atom": 0, "magnetic_order": "none"}, "notes_on_the_results": {"notes": ["The optical frequencies at Γ are without the shift of the longitudinal modes, which takes none above the highest.", "The zone's boundary is listed only where a wave doubles the cell. The softest mode there has 49% of its kinetic energy on Rh, 35% on As and 17% on P, and moves the atoms mostly along c.", "The remaining notes are on the crystal's structure and ground state.", "At its size, the gap in r²SCAN is typically 20 to 40% too narrow, by our tests, and can be under half the real one."]}, "run_times": {"this_property": ["r²SCAN single point, 82 runs: from 13 s (12 atoms, 320 k-points) to 90 s (24 atoms, 160 k-points) on 16 vCPUs, summing to 54 min.", "r²SCAN DFPT permittivity and Born charges with their ground state (12 atoms, 192 k-points, 810-point k-mesh for the density and further k-points of its own for the field's response): 2.0 min on 16 vCPUs (AMD EPYC).", "phonopy, phonon spectrum and thermal properties from given force constants (12 atoms): 4 s on 4 vCPUs (AMD EPYC).", "phonopy, phonon density of states from given force constants (12 atoms): 3 s on 4 vCPUs (AMD EPYC).", "phonopy, phonon dispersion from given force constants (12 atoms): 1 s on 4 vCPUs (AMD EPYC).", "Together these used 15 vCPU-hours."]}}